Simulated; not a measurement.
{"formula": "HgBeSe2", "space_group": "Pna2_1", "property": "electronic permittivity and Born charges", "method": {"name": "HSE06 perturbation theory, with the ions held, on the structure from r²SCAN", "program": "dft", "known_error": "In our tests of HSE06 on 19 crystals without moments, the electronic permittivity was typically 2% from the measured one, and at worst 35% too low."}, "notes": ["The indices and the reflectance, at normal incidence, hold well below the gap and above the vibrations, and the polarisability is by Clausius and Mossotti's relation. A single permittivity is a mean over directions, and the single index and the reflectance follow from the mean electronic permittivity. The principal indices are listed lowest first, and the birefringence is their spread.", "Tensors have x along a and y in the plane of a and b, and a Born tensor is that of the atom at its site's listed position, with a row for each direction of the field. An element's sites are numbered in the structure's order.", "The structure's stability wasn't tested in HSE06.", "The values leave out spin–orbit coupling.", "The remaining notes are on the crystal's structure and ground state.", "The gap in r²SCAN is typically 20 to 30% too narrow, by our tests.", "With spin–orbit coupling a gap in r²SCAN is usually too narrow, so it needn't be nearer the real one than the gap without."], "caution": "Some of these results are doubtful; see the notes after them.", "structure": {"cell": {"a": 6.797, "b": 8.027, "c": 6.567}, "sites": [["Hg", "4a", 0.0879, 0.1249, 0], ["Be", "4a", 0.0712, 0.6256, 0.0068], ["Se", "4a", 0.0536, 0.5962, 0.6653], ["Se", "4a", 0.1103, 0.1527, 0.5978]], "relaxed_in": "r²SCAN", "starting_structure": "a calculated one from the Alexandria database"}, "values": {"electronic_permittivity": 7.24, "refractive_index": 2.69, "principal_refractive_indices": [2.614, 2.725, 2.732], "birefringence": 0.119, "reflectance_below_the_gap": 0.21, "electronic_polarisability_Å3_per_formula_unit": 14.4, "electronic_permittivity_tensor": [[6.83, 0, 0], [0, 7.47, 0], [0, 0, 7.42]], "born_charges_e": [{"site": "Hg", "mean": 2.59, "tensor": [[2.44, -0.2, 0.13], [0.19, 2.62, 0.21], [-0.11, -0.24, 2.69]]}, {"site": "Be", "mean": 1.73, "tensor": [[1.74, 0.22, -0.11], [-0.2, 1.64, -0.31], [0.13, 0.28, 1.81]]}, {"site": "Se1", "mean": -2.19, "tensor": [[-1.94, -0.08, -0.01], [-0.1, -2.14, -0.1], [-0.06, -0.17, -2.49]]}, {"site": "Se2", "mean": -2.13, "tensor": [[-2.24, 0.18, 0.04], [0.04, -2.12, 0.07], [0.04, 0.06, -2.02]]}]}, "ground_state": {"method": "r²SCAN", "program": "dft", "energy_above_hull_meV_per_atom": 30, "magnetic_order": "none"}, "notes_on_the_results": {"notes": ["Those differ slightly, which adds to the error of any difference between the runs, and can by itself fail a check.", "The field's first k-mesh was too coarse, so HSE06's response is from a finer one.", "Where the gap without exact exchange is narrow or closed, as it is here, HSE06's electronic permittivity can be far off."]}, "run_times": {"this_property": ["HSE06 single point (16 atoms, 24 k-points): 44 s on 16 vCPUs (AMD EPYC).", "HSE06 DFPT permittivity and Born charges with their ground state (16 atoms, 24 k-points): 11 min on 32 vCPUs (AMD EPYC).", "r²SCAN DFPT permittivity and Born charges with their ground state (16 atoms, 24 k-points): 92 s on 16 vCPUs (AMD EPYC).", "r²SCAN DFPT permittivity and Born charges with their ground state (16 atoms, 72 k-points, further k-points of its own for the field's response): 77 s on 16 vCPUs (AMD EPYC).", "HSE06 DFPT permittivity and Born charges with their ground state (16 atoms, 108 k-points, further k-points of its own for the field's response): 6.5 min on 32 vCPUs (AMD EPYC).", "Together these used 10 vCPU-hours."]}}